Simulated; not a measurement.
{"formula": "CsAgIn2I8", "space_group": "P-3", "property": "relaxed structure and formation energy", "method": {"name": "r²SCAN+rVV10", "program": "our DFT code"}, "notes": ["A learned potential took the relaxation's first steps, and DFT finished it. No distortion of lower symmetry was looked for, except any that an order of spins or orbitals brings, so the crystal may be unstable against one.", "The values with spin–orbit coupling rest on a further run, with no atom moved. All the others leave it out. In our tests on six compounds, our DFT code and VASP differed by 0.01 eV per atom on average in the coupling's effect on the formation energy.", "The hull is built from a list of measured and predicted phases of these elements, in the same method. Most of those were relaxed by a learned potential and then loosely by DFT, which in a few left the potential's cell as it was.", "In our tests the cohesive energies of 22 transition metals missed by 0.4 eV per atom on average, and a compound carries its elements' errors in proportion.", "A label such as I1 counts that element's sites, in the structure's order.", "The formation energy is relative to bcc Cs, fcc Ag, fcc In and solid I₂.", "Our list of phases has no other structure of this formula, so none was compared.", "r²SCAN+rVV10 puts Cu's and Ag's filled d levels too high, so such a compound's gap is typically 1 to 2 eV too narrow, and can close.", "With spin–orbit coupling a gap in r²SCAN+rVV10 is usually too narrow, so it needn't be nearer the real one than the gap without."], "structure": {"cell": {"a": 7.42, "c": 10.52}, "sites": [["Cs", "1a", 0, 0, 0], ["Ag", "1b", 0, 0, 0.5], ["In", "2d", "1/3", "2/3", 0.2539], ["I", "2d", "1/3", "2/3", -0.0057], ["I", "6g", 0.0219, 0.3375, 0.6695]], "relaxed_in": "r²SCAN+rVV10", "before_relaxation": {"source": "a calculated one from the Alexandria database", "space_group": "P-3", "cell": {"a": 7.675, "c": 10.911}, "sites": [["Cs", "1a", 0, 0, 0], ["Ag", "1b", 0, 0, 0.5], ["In", "2d", "1/3", "2/3", 0.2552], ["I", "2d", "1/3", "2/3", 0.0022], ["I", "6g", 0.0067, 0.3222, 0.6698]]}}, "values": {"formation_energy_eV_per_atom": -0.777, "energy_above_hull_meV_per_atom": 1, "cohesive_energy_eV_per_atom": 2.52, "band_gap_eV": 2.08, "gap_is_direct": false, "least_direct_gap_eV": 2.11, "density_g_per_cm3": 4.92, "volume_Å3_per_atom": 41.8, "magnetic_order": "none", "formation_energy_with_spin_orbit_eV_per_atom": -0.766, "band_gap_with_spin_orbit_eV": 1.93, "least_direct_gap_with_spin_orbit_eV": 1.93, "dimensions_of_bonding": 3, "is_polar": false, "nearest_neighbours_Å": {"In–I": 2.73, "Ag–I": 3.01, "Cs–I": 4.24}, "neighbours": {"Cs": "12 I (6 at 4.24 and 6 at 4.28 Å) [CsI₁₂ cuboctahedron]", "Ag": "6 I at 3.01 Å [AgI₆ octahedron]", "In": "4 I (1 at 2.73 and 3 at 2.74 Å) [InI₄ tetrahedron]", "I1": "1 In at 2.73 Å and 3 Cs at 4.28 Å", "I2": "1 In at 2.74 Å, 1 Ag at 3.01 Å (In–I–Ag 121°) and 1 Cs at 4.24 Å"}, "lowest_mixture_of_other_formulas": [{"formula": "AgInI4", "space_group": "I-4", "share_of_atoms": 0.5, "formation_energy_eV_per_atom": -0.5, "structure_is_from": "Alexandria"}, {"formula": "CsInI4", "space_group": "P2_1/c", "share_of_atoms": 0.5, "formation_energy_eV_per_atom": -1.058, "structure_is_from": "the Materials Project"}], "energy_above_that_mixture_meV_per_atom": 1}, "notes_on_the_results": {"notes": ["Through its 6 I, Ag shares corners with 6 In. Through its 4 I, In shares corners with 3 Ag. That count leaves out Cs.", "No moments survive from a start with parallel spins.", "The band gap is indirect, from M to Γ. The least direct gap lies at Γ."], "on_the_method": {"known_error": "On compounds with a large volume per atom in our tests, it missed measured formation enthalpies by 0.06 eV per atom and volumes by 1.7% on average. Its competing phases and elements may have used any of our builds. Put on one zero, their energies agreed within 0.13 meV per atom in nine of ten, but about one magnetic run in fifty ended in another state."}}, "run_times": {"relaxation_and_ground_state": ["The learned potential PET-MAD, first guess at the structure, which DFT may not use (12 atoms): 13 s on 4 vCPUs (AMD EPYC).", "Our DFT code, r²SCAN+rVV10 single point, 2 runs (12 atoms, 18 k-points): 15 s and 26 s (spin-polarised) on 4 vCPUs (Intel Xeon).", "Our DFT code, r²SCAN+rVV10 relaxation, 2 runs (12 atoms): 14 s (81 k-points, 2 steps) and 19 s (18 k-points, 7 steps) on 16 vCPUs (Intel Xeon).", "Our DFT code, r²SCAN+rVV10 single point with band energies, 2 runs (12 atoms, 18 k-points): 18 s (bands at 49 k-points) and 19 s (bands at 50 k-points) on 16 vCPUs (Intel Xeon).", "Our DFT code, r²SCAN+rVV10+SOC single point with band energies, 2 runs (12 atoms, 18 k-points): 11 s (with a search for the band edges over many further k-points) and 19 s (bands at 8 k-points) on 16 vCPUs (Intel Xeon).", "Together these used 30 vCPU-minutes."]}}